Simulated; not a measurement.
{"formula": "RbLiBaCl4", "space_group": "P2_1/m", "property": "band gap", "method": {"name": "HSE06, without phonons or spin–orbit coupling, but for the values that name the coupling", "program": "dft"}, "structure": {"cell": {"a": 6.585, "b": 6.846, "c": 9.112, "beta": 111.32}, "sites": [["Rb", "2e", 0.1763, 0.25, 0.0363], ["Li", "2e", 0.764, 0.25, 0.2029], ["Ba", "2e", 0.2878, 0.25, 0.5806], ["Cl", "2e", 0.5693, 0.25, 0.372], ["Cl", "2e", 0.6121, 0.25, 0.9285], ["Cl", "4f", -0.0091, 0.4979, 0.7096]], "relaxed_in": "r²SCAN+rVV10", "starting_structure": "a calculated one from the Alexandria database"}, "values": {"band_gap_eV": 6.39, "gap_type": "direct", "valence_top_at": "Γ", "conduction_bottom_at": "Γ", "least_direct_gap_eV": 6.39, "band_gap_with_spin_orbit_eV": 6.38}, "ground_state": {"method": "r²SCAN+rVV10", "program": "dft", "energy_above_hull_meV_per_atom": 32, "band_gap_eV": 5.65, "magnetic_order": "none"}, "notes_on_the_results": {"notes": ["The gap with spin–orbit coupling is HSE06's, less the 0.01 eV that the coupling takes from the gap in r²SCAN on this structure."], "on_the_method": {"known_error": "In our tests on 19 halides to which it gave over 6 eV, HSE06 was 2 eV narrower than the measured gap on average."}}, "run_times": {"this_property": ["HSE06 single point with band energies (14 atoms, 18 k-points, bands at 8 k-points): 16 s on 16 vCPUs (Intel Xeon).", "r²SCAN single point, 2 runs (14 atoms): 8 s (24 k-points) and 19 s (96 k-points) on 4 vCPUs (Intel Xeon).", "r²SCAN single point with band energies (14 atoms, 24 k-points, bands at 84 k-points): 13 s on 16 vCPUs (Intel Xeon).", "r²SCAN single point with band energies (14 atoms, 24 k-points, bands at 6 k-points): 11 s on 4 vCPUs (Intel Xeon).", "r²SCAN+SOC single point with band energies (14 atoms, 24 k-points, with a search for the band edges over many further k-points): 16 s on 16 vCPUs (Intel Xeon).", "Together these used 15 vCPU-minutes.", "Of these, the runs added for a study of the band edges with spin–orbit coupling (methods run: r²SCAN, r²SCAN+SOC) used 10 vCPU-minutes.", "A calculation may also rest on runs that weren't added for it."]}}